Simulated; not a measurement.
{"formula": "BaLa2PdO5", "space_group": "P4/mbm", "property": "band gap under pressure", "method": {"name": "r²SCAN, from cells of slightly less and more volume with the shape and atoms relaxed, at 0 K", "program": "dft", "known_error": "In our tests of r²SCAN on nine mostly stiff crystals without moments, the gap's dE/d ln V was on average 1.0 eV from the measured one and its dE/dP 7 meV per GPa, though a soft crystal's error per GPa can be many times that."}, "notes": ["The remaining notes are on the crystal's structure and ground state.", "In our tests on compounds of Rh, Ir, Pd, Pt or Au with oxygen or a halogen, the gap in r²SCAN was typically 30 to 50% narrower than HSE06's, which may itself be too wide."], "values": {"gap_slope_with_pressure_meV_per_GPa": 22.0, "gap_slope_with_log_volume_eV": -2.71, "least_direct_gap_slope_with_log_volume_eV": -2.58, "hydrostatic_bulk_modulus_GPa": 123}, "structure": {"cell": {"a": 6.886, "c": 5.939}, "sites": [["Ba", "2a", 0, 0, 0], ["La", "4h", 0.1747, 0.6747, 0.5], ["Pd", "2d", 0, 0.5, 0], ["O", "2b", 0, 0, 0.5], ["O", "8k", 0.3581, 0.8581, 0.2448]], "relaxed_in": "r²SCAN", "starting_structure": "a calculated one from the Open Quantum Materials Database"}, "ground_state": {"method": "r²SCAN", "program": "dft", "energy_above_hull_meV_per_atom": 0, "band_gap_eV": 2.8, "magnetic_order": "none"}, "notes_on_the_results": {"notes": ["With 2% less and more volume (steps of 0.02 in ln V), and the shape and atoms relaxed, the pressure changes by +2.57 and −2.37 GPa, which is a bulk modulus of 123 GPa. Each 1% of volume changes a by 0.35% and c by 0.30%.", "The r²SCAN gap changes by +54 meV when squeezed and by −55 meV when stretched, so dE/d ln V is −2.71 eV and dE/dP is 22.0 meV per GPa.", "The least direct gap changes by +51 meV when squeezed and by −52 meV when stretched, so its dE/d ln V is −2.58 eV and its dE/dP is 20.9 meV per GPa."]}, "run_times": {"this_property": ["r²SCAN relaxation in a fixed cell, 5 runs (18 atoms, 128 k-points): from 8 s (1 step) to 15 s (4 steps) on 16 vCPUs (AMD EPYC), summing to 58 s.", "r²SCAN single point with band energies, 3 runs (18 atoms, 36 k-points, bands at 34 k-points): 15 to 17 s each on 4 vCPUs (AMD EPYC), summing to 49 s.", "Together these used 19 vCPU-minutes."]}}